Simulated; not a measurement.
{"material": "Os(0001) on Mo₂N(001) (anti-anatase structure)", "family": "metal films on conducting carbides and nitrides", "design": {"metal": "Os(0001)", "substrate": "Mo2N(001)"}, "interface": "Os(0001) on Mo₂N(001) (anti-anatase structure)", "metal_structure": "hcp", "model": "A clean film on a clean face, at 0 K. It is strained to a common cell with at least six of its atoms to a layer, and never to a smaller one or a multiple of that, even where the two lattices match, so it usually meets the face at many different sites. The work of adhesion is the work to part them, or twice the metal's surface energy if that is less. The contact angle follows from it by the Young–Dupré equation.", "method": "r²SCAN+rVV10 with PAW at 450 eV, in the DFT code. The learned potential PET-MAD searched for the face's reconstruction and the film's placing, and DFT relaxed the lowest that it found, with the ceramic's lower half held and the film's outer layers rigid. There is no dipole correction. Each material's crystal and surface energy, and an insulator's band edges, were calculated once beforehand, and aren't among this design's timed runs.", "check_against_measurements": {"summary": "The work of adhesion was compared with published wetting, mostly read at second hand (Samsonov 1980, Xiao 1996, Nicholas 1998, Frage 2002, and others). Nearly all is of liquid drops, whose works were divided by 0.78, the median ratio of the liquids' measured tensions to the calculated surface energies. Only six pairs on these crystals were scored, too few for a verdict. Changes between Ag, Cu, Co and Ni on TiN were 0.89 J/m² off, against 1.68 for predicting none. The one change of substrate was 2.7 J/m² off, against a single doubtful angle for Co on ZrN, so the least change is supported only for a change of metal. On TiN and TiC, Ag, Cu, Co and Sn came out 0.5 to 1.2 J/m² too high. Pairs that reacted in the laboratory or were disputed were left out, though some are allowed here, such as Co on TiC. The angle was not scored, and the height is unchecked. Those six are all on the rock salt structure. Two that were found later, Cu on Mo₂C and Ag on Ti₂SnC, were missed by 0.1 and 0.2 J/m². The second was calculated to wet fully, so its value is just twice silver's surface energy. The other structures are unchecked, as are films of Sb, Bi and compounds.", "properties": {"work of adhesion": {"bar": "missed, with an error in a change of 1.30 J/m² where at most 0.45 was allowed, on 4 independent changes where 8 were needed", "least_change_taken_as_resolved": "1.5 J/m²"}}}, "known_limit": "The work to part is the strained film's, while the metal's surface energy is the unstrained one. The contact angle, the cap on the work of adhesion and any interface energy therefore mix the two, and may be biased where the strain changes the film's area by over 5%, as it does in this cell. The size of that bias wasn't calculated.", "work_of_adhesion_J_per_m2": 4.27, "work_to_part_J_per_m2": 4.27, "work_to_part_before_sides_relax_J_per_m2": 5.61, "work_to_part_by_PET_MAD_J_per_m2": 3.39, "given_back_as_sides_relax_J_per_m2": {"film": 0.33, "ceramic": 1.01}, "contact_angle_degrees": 80, "metal_surface_energy_J_per_m2": 3.64, "ceramic_surface_energy_mean_of_both_faces_J_per_m2": 2.3, "first_layer_above_highest_ceramic_atom_angstrom": 2.2, "first_layer_to_nearest_ceramic_atom": {"Os–Mo": {"least_angstrom": 2.52, "mean_angstrom": 2.64, "film_atoms": 15, "film_atoms_near_the_least": 15, "near_means_within_angstrom": 0.35}, "Os–N": {"least_angstrom": 2.13, "mean_angstrom": 3.02, "film_atoms": 15, "film_atoms_near_the_least": 2, "near_means_within_angstrom": 0.35}}, "in_the_top_angstrom_of_a_cell_of_the_bare_face": "1 N and 2 Mo", "area_angstrom2": 90.2, "film_principal_strains": [-0.016, -0.0532], "angle_as_laid_between_film_shortest_in_plane_bond_and_face_shortest_repeat_degrees": 12.5, "k_mesh": [3, 3, 1], "crystals": ["Mo₂N is indexed in I41/amd, with a = 4.248 Å, c = 7.903 Å, as DFT relaxed it. It started from the Crystallography Open Database's entry 1541975, which PET-MAD relaxed first."], "structure_relaxed_by_PET_MAD": {"cell_angstrom": [[4.248, 8.495, 0.0], [-8.495, 4.248, 0.0], [0.0, 0.0, 30.156]], "elements": ["Mo", "Mo", "Mo", "Mo", "Mo", "N", "N", "N", "N", "N", "Mo", "Mo", "Mo", "Mo", "Mo", "Mo", "Mo", "Mo", "Mo", "Mo", "N", "N", "N", "N", "N", "Mo", "Mo", "Mo", "Mo", "Mo", "Mo", "Mo", "Mo", "Mo", "Mo", "N", "N", "N", "N", "N", "Mo", "Mo", "Mo", "Mo", "Mo", "Mo", "Mo", "Mo", "Mo", "Mo", "N", "N", "N", "N", "N", "Mo", "Mo", "Mo", "Mo", "Mo", "Mo", "Mo", "Mo", "Mo", "Mo", "N", "N", "N", "N", "N", "Mo", "Mo", "Mo", "Mo", "Mo", "Mo", "Mo", "Mo", "Mo", "Mo", "N", "N", "N", "N", "N", "Mo", "Mo", "Mo", "Mo", "Mo", "Os", "Os", "Os", "Os", "Os", "Os", "Os", "Os", "Os", "Os", "Os", "Os", "Os", "Os", "Os", "Os", "Os", "Os", "Os", "Os", "Os", "Os", "Os", "Os", "Os", "Os", "Os", "Os", "Os", "Os", "Os", "Os", "Os", "Os", "Os", "Os", "Os", "Os", "Os", "Os", "Os", "Os", "Os", "Os", "Os", "Os", "Os", "Os", "Os", "Os", "Os", "Os", "Os", "Os", "Os", "Os", "Os", "Os", "Os", "Os"], "positions_angstrom": [[-4.236, 4.249, 5.77], [-4.236, 8.496, 5.77], [-8.483, 4.249, 5.77], [0.012, 4.249, 5.77], [0.012, 8.496, 5.77], [-4.248, 6.371, 5.5], [-4.248, 10.618, 5.5], [-0.001, 2.123, 5.5], [-0.001, 6.371, 5.5], [-0.001, 10.618, 5.5], [-2.124, 6.373, 5.861], [-2.124, 10.621, 5.861], [-6.372, 6.373, 5.861], [2.124, 6.373, 5.861], [-2.124, 2.125, 5.861], [-2.12, 4.246, 7.546], [-2.12, 8.494, 7.546], [-6.368, 4.246, 7.546], [-6.368, 8.494, 7.546], [2.127, 8.494, 7.546], [-4.248, 4.247, 7.765], [-4.248, 8.495, 7.765], [4.247, 8.495, 7.765], [-0.001, 4.247, 7.765], [-0.001, 8.495, 7.765], [-4.254, 6.371, 7.66], [-4.254, 10.619, 7.66], [-0.006, 2.124, 7.66], [-0.006, 6.371, 7.66], [-0.006, 10.619, 7.66], [-2.124, 6.372, 9.612], [-2.124, 10.619, 9.612], [-6.372, 6.372, 9.612], [2.124, 6.372, 9.612], [-2.124, 2.124, 9.612], [-2.124, 4.248, 9.722], [-2.124, 8.496, 9.722], [-6.372, 4.248, 9.722], [2.124, 4.248, 9.722], [2.124, 8.496, 9.722], [-4.248, 4.248, 9.832], [-4.248, 8.496, 9.832], [0.0, 0.0, 9.832], [0.0, 4.248, 9.832], [0.0, 8.496, 9.832], [-4.248, 6.371, 11.525], [-4.256, 10.601, 11.519], [-0.008, 2.113, 11.491], [0.008, 6.38, 11.482], [-4.239, 2.149, 11.503], [-2.121, 6.367, 11.699], [-2.128, 10.611, 11.689], [-6.386, 6.357, 11.698], [2.117, 6.366, 11.724], [-2.129, 2.108, 11.723], [-2.141, 4.233, 11.791], [-2.156, 8.493, 11.811], [-6.347, 4.239, 11.815], [2.139, 4.25, 11.791], [2.134, 8.489, 11.795], [-4.262, 4.238, 13.442], [-4.231, 8.495, 13.441], [4.27, 8.5, 13.752], [-0.001, 4.248, 13.671], [-0.03, 8.484, 13.753], [-4.25, 6.364, 13.646], [-4.264, 10.624, 13.612], [-0.016, 2.114, 13.554], [0.015, 6.375, 13.537], [-4.236, 2.099, 13.581], [-2.144, 6.339, 13.826], [-2.126, 10.598, 13.813], [-6.354, 6.376, 13.822], [2.114, 6.437, 13.884], [-2.108, 2.062, 13.883], [-2.19, 4.206, 15.658], [-2.178, 8.493, 15.668], [-6.34, 4.226, 15.706], [-6.3, 8.543, 15.709], [2.129, 8.508, 15.588], [-4.265, 4.255, 15.469], [-4.237, 8.469, 15.468], [-8.517, 4.268, 15.871], [-0.0, 4.243, 15.682], [0.026, 8.456, 15.863], [-4.306, 6.355, 15.846], [-4.198, 10.59, 15.753], [0.209, 2.175, 15.67], [-0.183, 6.322, 15.646], [-0.057, 10.638, 15.703], [-3.803, 5.077, 18.121], [-4.693, 7.639, 18.119], [-7.254, 8.186, 18.167], [-9.772, 8.771, 18.162], [-2.968, 9.604, 18.086], [-5.559, 10.176, 18.06], [-8.058, 10.729, 18.201], [-2.136, 7.059, 17.989], [-1.259, 11.566, 18.083], [-3.839, 12.176, 17.881], [-6.387, 12.715, 18.225], [-0.422, 9.05, 17.808], [-2.128, 14.166, 17.972], [-4.716, 14.7, 18.203], [-7.224, 15.288, 18.072], [-2.406, 5.566, 20.271], [-3.243, 8.107, 20.25], [-5.805, 8.685, 20.294], [-8.348, 9.248, 20.336], [-1.55, 10.08, 20.268], [-4.1, 10.673, 20.25], [-6.636, 11.22, 20.347], [-9.209, 11.804, 20.266], [0.141, 12.057, 20.267], [-2.414, 12.65, 20.216], [-4.938, 13.195, 20.323], [-7.523, 13.78, 20.285], [-4.961, 6.13, 20.249], [-7.495, 6.681, 20.303], [-5.812, 15.766, 20.323], [-3.83, 5.086, 22.5], [-4.68, 7.635, 22.5], [-7.229, 8.202, 22.5], [-9.777, 8.768, 22.5], [-2.981, 9.617, 22.5], [-5.53, 10.184, 22.5], [-8.078, 10.75, 22.5], [-2.131, 7.069, 22.5], [-1.282, 11.6, 22.5], [-3.83, 12.166, 22.5], [-6.379, 12.732, 22.5], [-0.432, 9.051, 22.5], [-2.131, 14.148, 22.5], [-4.68, 14.715, 22.5], [-7.229, 15.281, 22.5], [-2.414, 5.558, 24.656], [-3.264, 8.107, 24.656], [-5.813, 8.673, 24.656], [-8.361, 9.24, 24.656], [-1.565, 10.089, 24.656], [-4.114, 10.656, 24.656], [-6.662, 11.222, 24.656], [-9.211, 11.788, 24.656], [0.134, 12.072, 24.656], [-2.414, 12.638, 24.656], [-4.963, 13.204, 24.656], [-7.512, 13.771, 24.656], [-4.963, 6.125, 24.656], [-7.512, 6.691, 24.656], [-5.813, 15.753, 24.656]]}, "structure_relaxed_by_DFT": {"cell_angstrom": [[4.248, 8.495, 0.0], [-8.495, 4.248, 0.0], [0.0, 0.0, 30.156]], "elements": ["Mo", "Mo", "Mo", "Mo", "Mo", "N", "N", "N", "N", "N", "Mo", "Mo", "Mo", "Mo", "Mo", "Mo", "Mo", "Mo", "Mo", "Mo", "N", "N", "N", "N", "N", "Mo", "Mo", "Mo", "Mo", "Mo", "Mo", "Mo", "Mo", "Mo", "Mo", "N", "N", "N", "N", "N", "Mo", "Mo", "Mo", "Mo", "Mo", "Mo", "Mo", "Mo", "Mo", "Mo", "N", "N", "N", "N", "N", "Mo", "Mo", "Mo", "Mo", "Mo", "Mo", "Mo", "Mo", "Mo", "Mo", "N", "N", "N", "N", "N", "Mo", "Mo", "Mo", "Mo", "Mo", "Mo", "Mo", "Mo", "Mo", "Mo", "N", "N", "N", "N", "N", "Mo", "Mo", "Mo", "Mo", "Mo", "Os", "Os", "Os", "Os", "Os", "Os", "Os", "Os", "Os", "Os", "Os", "Os", "Os", "Os", "Os", "Os", "Os", "Os", "Os", "Os", "Os", "Os", "Os", "Os", "Os", "Os", "Os", "Os", "Os", "Os", "Os", "Os", "Os", "Os", "Os", "Os", "Os", "Os", "Os", "Os", "Os", "Os", "Os", "Os", "Os", "Os", "Os", "Os", "Os", "Os", "Os", "Os", "Os", "Os", "Os", "Os", "Os", "Os", "Os", "Os"], "positions_angstrom": [[-4.236, 4.249, 5.77], [-4.236, 8.496, 5.77], [-8.483, 4.249, 5.77], [0.012, 4.249, 5.77], [0.012, 8.496, 5.77], [-4.248, 6.371, 5.5], [-4.248, 10.618, 5.5], [-0.001, 2.123, 5.5], [-0.001, 6.371, 5.5], [-0.001, 10.618, 5.5], [-2.124, 6.373, 5.861], [-2.124, 10.621, 5.861], [-6.372, 6.373, 5.861], [2.124, 6.373, 5.861], [-2.124, 2.125, 5.861], [-2.12, 4.246, 7.546], [-2.12, 8.494, 7.546], [-6.368, 4.246, 7.546], [-6.368, 8.494, 7.546], [2.127, 8.494, 7.546], [-4.248, 4.247, 7.765], [-4.248, 8.495, 7.765], [4.247, 8.495, 7.765], [-0.001, 4.247, 7.765], [-0.001, 8.495, 7.765], [-4.254, 6.371, 7.66], [-4.254, 10.619, 7.66], [-0.006, 2.124, 7.66], [-0.006, 6.371, 7.66], [-0.006, 10.619, 7.66], [-2.124, 6.372, 9.612], [-2.124, 10.619, 9.612], [-6.372, 6.372, 9.612], [2.124, 6.372, 9.612], [-2.124, 2.124, 9.612], [-2.124, 4.248, 9.722], [-2.124, 8.496, 9.722], [-6.372, 4.248, 9.722], [2.124, 4.248, 9.722], [2.124, 8.496, 9.722], [-4.248, 4.248, 9.832], [-4.248, 8.496, 9.832], [0.0, 0.0, 9.832], [0.0, 4.248, 9.832], [0.0, 8.496, 9.832], [-4.25, 6.375, 11.534], [-4.258, 10.637, 11.535], [-0.007, 2.114, 11.524], [0.004, 6.374, 11.512], [-4.241, 2.113, 11.523], [-2.111, 6.369, 11.705], [-2.124, 10.614, 11.694], [-6.385, 6.37, 11.706], [2.121, 6.381, 11.741], [-2.125, 2.111, 11.741], [-2.124, 4.236, 11.78], [-2.14, 8.491, 11.799], [-6.375, 4.247, 11.794], [2.115, 4.254, 11.78], [2.132, 8.495, 11.818], [-4.265, 4.245, 13.409], [-4.237, 8.494, 13.416], [4.261, 8.491, 13.61], [-0.003, 4.25, 13.501], [-0.018, 8.497, 13.627], [-4.252, 6.369, 13.66], [-4.268, 10.613, 13.63], [-0.008, 2.124, 13.603], [0.005, 6.372, 13.579], [-4.235, 2.125, 13.605], [-2.165, 6.38, 13.825], [-2.129, 10.612, 13.806], [-6.343, 6.364, 13.826], [2.1, 6.433, 13.892], [-2.102, 2.062, 13.889], [-2.217, 4.19, 15.737], [-2.172, 8.506, 15.662], [-6.343, 4.219, 15.685], [-6.289, 8.563, 15.734], [2.13, 8.497, 15.587], [-4.263, 4.265, 15.403], [-4.246, 8.465, 15.414], [-8.494, 4.239, 15.735], [-0.006, 4.247, 15.509], [0.005, 8.475, 15.737], [-4.272, 6.36, 15.842], [-4.174, 10.555, 15.763], [0.231, 2.225, 15.743], [-0.229, 6.279, 15.709], [-0.071, 10.68, 15.723], [-3.789, 5.091, 18.11], [-4.691, 7.635, 18.108], [-7.243, 8.171, 18.137], [-9.768, 8.806, 18.137], [-2.967, 9.599, 18.06], [-5.55, 10.164, 18.044], [-8.052, 10.746, 18.156], [-2.129, 7.079, 17.947], [-1.254, 11.588, 18.059], [-3.85, 12.173, 17.796], [-6.385, 12.727, 18.184], [-0.403, 9.076, 17.735], [-2.122, 14.147, 17.946], [-4.704, 14.709, 18.156], [-7.22, 15.314, 18.053], [-2.4, 5.565, 20.27], [-3.24, 8.114, 20.23], [-5.803, 8.685, 20.279], [-8.35, 9.257, 20.304], [-1.56, 10.095, 20.241], [-4.101, 10.667, 20.242], [-6.644, 11.24, 20.317], [-9.203, 11.795, 20.272], [0.133, 12.063, 20.252], [-2.416, 12.646, 20.207], [-4.949, 13.207, 20.31], [-7.511, 13.776, 20.276], [-4.966, 6.137, 20.249], [-7.497, 6.679, 20.274], [-5.807, 15.763, 20.301], [-3.835, 5.088, 22.443], [-4.685, 7.636, 22.443], [-7.234, 8.203, 22.443], [-9.782, 8.769, 22.443], [-2.986, 9.618, 22.443], [-5.534, 10.185, 22.443], [-8.083, 10.751, 22.443], [-2.136, 7.07, 22.443], [-1.287, 11.601, 22.443], [-3.835, 12.167, 22.443], [-6.384, 12.734, 22.443], [-0.437, 9.052, 22.443], [-2.136, 14.149, 22.443], [-4.685, 14.716, 22.443], [-7.234, 15.282, 22.443], [-2.419, 5.56, 24.599], [-3.269, 8.108, 24.599], [-5.818, 8.674, 24.599], [-8.366, 9.241, 24.599], [-1.57, 10.09, 24.599], [-4.118, 10.657, 24.599], [-6.667, 11.223, 24.599], [-9.216, 11.79, 24.599], [0.129, 12.073, 24.599], [-2.419, 12.639, 24.599], [-4.968, 13.206, 24.599], [-7.517, 13.772, 24.599], [-4.968, 6.126, 24.599], [-7.517, 6.692, 24.599], [-5.818, 15.754, 24.599]]}, "run_times": ["search of a film's placings with PET-MAD (150 atoms): 203 s on 16 vCPUs (AMD EPYC).", "r²SCAN+rVV10 relaxation of a slab, 5 runs (60 to 150 atoms): 43 to 2,094 s each on 16 vCPUs (AMD EPYC, Intel Xeon)."]}